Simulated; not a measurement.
{"formula": "Tl2OsCl6", "space_group": "I4/mmm", "property": "electric field gradients and quadrupole couplings", "method": {"name": "r²SCAN+rVV10", "program": "dft", "known_error": "These runs use the DFT code's usual PAW data, as the ground state did."}, "notes": ["The gradients are for atoms at rest. Vzz is the tensor's principal value of largest size. A coupling is the size of eQVzz/h, for the isotope's tabulated quadrupole moment Q (Stone, IAEA, INDC(NDS)-0833, 2021). A site's number counts its element's sites in the structure's order.", "Spin–orbit coupling is left out, which can move the gradients at and beside Tl and Os. In our tests it moved some heavy elements' by next to nothing, and Bi's in Bi₂Se₃ by over half.", "We haven't compared a gradient at Tl and Os with measurement, so the known error doesn't cover it.", "The gradients are those of the magnetic state, whose order, uneven filling of the orbitals or slight distortion can give a site a gradient or an asymmetry that the structure's symmetry forbids. Where it makes a site's atoms differ, the largest is given. An NQR line leaves out the hyperfine field of that order, which would split it.", "The gradient at Os depends on how its open d shell is filled, which spin–orbit coupling, left out here, can change. In our tests on four salts of Fe with nearly degenerate d orbitals, the splittings were mostly 1.6 to 3 times too large.", "The remaining notes are on the crystal's structure and ground state.", "Without a U, the gap in r²SCAN+rVV10 of a compound with moments on an open d shell can be several times too narrow.", "With spin–orbit coupling a gap in r²SCAN+rVV10 is usually too narrow, so it needn't be nearer the real one than the gap without.", "The magnetic orders were compared without spin–orbit coupling, which is strong on Os, and can change which is lowest.", "r²SCAN+rVV10 can choose the wrong magnetic order, or give one to a crystal that really has none."], "caution": "The crystal's structure or ground state is in some doubt; see the notes after the results.", "structure": {"cell": {"a": 7.013, "c": 9.247}, "sites": [["Tl", "4d", 0, 0.5, 0.25], ["Os", "2a", 0, 0, 0], ["Cl", "4e", 0, 0, 0.2488], ["Cl", "8h", 0.2369, 0.2369, 0]], "relaxed_in": "r²SCAN+rVV10", "starting_structure": "a calculated one, made by putting other elements into a structure from the Materials Project or the Crystallography Open Database and relaxing it with the learned potential PET-OMat"}, "values": {"sites": {"Tl": {"Vzz_1e21_V_per_m2": -3.04, "asymmetry": 0.0}, "Os": {"Vzz_1e21_V_per_m2": 33.1, "asymmetry": 0.0, "Vzz_axis": "along c (towards a neighbouring Cl)", "isotope": "189Os", "quadrupole_coupling_size_MHz": 687, "highest_NQR_line_MHz": 344}, "Cl1": {"Vzz_1e21_V_per_m2": 14.9, "asymmetry": 0.0, "isotope": "35Cl", "quadrupole_coupling_size_MHz": 29.5, "highest_NQR_line_MHz": 14.8}, "Cl2": {"Vzz_1e21_V_per_m2": 15.9, "asymmetry": 0.28, "isotope": "35Cl", "quadrupole_coupling_size_MHz": 31.5, "highest_NQR_line_MHz": 16.0}}}, "ground_state": {"method": "r²SCAN+rVV10", "program": "dft", "energy_above_hull_meV_per_atom": 0, "magnetic_order": "antiferromagnetic", "kind_of_order_is_decided_in_this_method": false}, "notes_on_the_results": {"notes": ["By Löwdin's projections in the DFT code, Os's d orbitals hold 6.38 electrons, and dxy + dx²−y² − (dxz + dyz)/2 − dz² is +0.63, with z along the axis of Vzz. These counts move charge from anions to cations, so they compare only between sites with like neighbours, and to about 0.03 electron. A positive imbalance makes Vzz more positive, but uneven p orbitals, which aren't counted, often outweigh it.", "The remaining notes are on the crystal's structure and ground state.", "The crystal's relaxation began in space group Fm-3m with 9 atoms in the primitive cell, and didn't keep that symmetry.", "The magnetic order is undecided, since the states that were compared may fill their orbitals differently.", "Against the structure on which the magnetic orders were first compared, the lowest one's relaxation strains the crystal by up to 4.3% and shifts atoms by up to 0.08 Å."]}, "run_times": {"this_property": ["r²SCAN+rVV10 single point with electric field gradients (18 atoms, 96 k-points, spin-polarised): 63 s on 4 vCPUs (Intel Xeon).", "r²SCAN+rVV10 single point (18 atoms, 96 k-points, spin-polarised): 19 s on 16 vCPUs (AMD EPYC).", "Together these used 9.3 vCPU-minutes."]}}